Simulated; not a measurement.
{"formula": "Ge2TeSe", "space_group": "Pm", "property": "point defect", "of": {"defect": "Se on Ge's site", "site": ["Ge", "1b", 0.4645, 0.5, 0.4688]}, "method": {"name": "HSE06 supercell at one k-point, with the atoms held where r²SCAN+rVV10 left them after a search in PBEsol, and corrected for its size", "program": "VASP 6.6.1, with our DFT code for the band gap and the permittivities, and pydefect 0.10.1 for the correction", "known_error": "This sort of defect wasn't checked systematically, but donors' levels deeper than 0.1 eV were 0.3 eV from measured ones on average, and anion vacancies' 0.5 eV; those tests had no host whose gap r²SCAN closes."}, "notes": ["Only the nearest neighbours are listed, so longer bonds may be left out."], "caution": "Some of these results are doubtful; see the notes after them.", "structure": {"cell": {"a": 4.276, "b": 4.045, "c": 5.91, "beta": 94.32}, "sites": [["Ge", "1a", 0, 0, 0], ["Ge", "1b", 0.4645, 0.5, 0.4688], ["Te", "1a", 0.9223, 0, 0.5162], ["Se", "1b", 0.3965, 0.5, 0.03]], "relaxed_in": "r²SCAN+rVV10", "starting_structure": "an ordered model of a disordered alloy, made by putting other elements into a structure from the Materials Project or the Crystallography Open Database and relaxing it with the learned potential PET-OMat"}, "values": {"host_band_gap_eV": 0.2, "stable_charges": [0], "further_charges_may_be_stable": true, "transition_levels": []}, "ground_state": {"method": "r²SCAN+rVV10", "program": "our DFT code", "energy_above_hull_meV_per_atom": 58, "magnetic_order": "none"}, "notes_on_the_results": {"notes": ["Charges from +2 to 0 were calculated, in a supercell of 48 atoms whose images lie 11.1 Å apart. There, at one mean-value k-point, away from Γ, VASP relaxed ten defect structures with PBEsol, and then, with r²SCAN+rVV10, the best at each charge that the defect held. A relaxation stops, often at its first step in the second functional, once it is predicted to gain under 4 meV more in the first or 8 meV in the second, and that gain is counted. One that runs out of steps may have up to 50 meV left. The size correction (after Kumagai and Oba) uses a static permittivity of 37 to 99 by axis, from our DFT code's perturbation theory with r²SCAN. That functional gives this crystal next to no gap, so the permittivity is a rough one, from a coarse k-mesh that avoids the points of high symmetry. Of two sites it is on the one that is lowest at a charge of +2, by 0.05 eV in PBEsol. Its other charges were started only there, and on another site its levels may differ.", "VASP then ran HSE06 on one of the defect's structures and on the perfect cell, with the atoms held. Those are the states that were stable in r²SCAN or might become so, and the hybrid hasn't tested any other charge. The valence-band top is the perfect cell's highest level, moved by r²SCAN's step from its k-point to the true top, and the gap of 0.2 eV is HSE06's by our DFT code. Spin–orbit coupling is left out, and may narrow that gap by up to a few tenths of an eV.", "The defect is neutral at every Fermi level, with no level found in the gap. No positive state was found to be stable in the gap. No negative state was found to be stable in the gap.", "Counting from the valence-band top, the study from r²SCAN+rVV10's energies, in the same gap, has no level in the gap.", "At a charge of 0, it has 2 Te at 2.63 to 2.69 Å, where Ge had 1 Se at 2.59 Å and 4 Te at 2.81 to 3.10 Å, and lies 0.6 Å off the site.", "No run was made at a negative charge, since the search stops where PBEsol shows no level of the defect's own for more electrons, so such a state isn't ruled out.", "In r²SCAN+rVV10 the crystal's bands meet or nearly do, so its step to the valence-band top is rough.", "The remaining notes are on the crystal's structure and ground state.", "The ground state's bands, in r²SCAN+rVV10, touch or overlap only slightly, and that functional can close a real gap."]}, "run_times": {"this_property": ["Our DFT code, r²SCAN single point, 2 runs (4 atoms): 5 s (90 k-points) and 8 s (350 k-points) on 4 vCPUs (AMD EPYC).", "Our DFT code, r²SCAN single point with band energies, 6 runs (4 atoms): from 6 s (216 k-points, bands at 20 k-points) to 15 s (216 k-points, bands at 339 k-points) on 4 vCPUs (AMD EPYC), summing to 53 s.", "Our DFT code, r²SCAN single point with band energies (4 atoms, 216 k-points, bands at 2,024 k-points): 24 s on 16 vCPUs (AMD EPYC).", "Our DFT code, HSE06 single point with band energies, 4 runs (4 atoms, 168 k-points): from 54 s (bands at 3 k-points) to 3.1 min (bands at 9 k-points) on 16 vCPUs, summing to 6.4 min.", "Our DFT code, r²SCAN DFPT permittivity and Born charges with their ground state (4 atoms, 72 k-points): 79 s on 4 vCPUs (AMD EPYC).", "Our DFT code, r²SCAN DFPT Γ-point phonons with their ground state (4 atoms, 72 k-points): 3.1 min on 4 vCPUs (AMD EPYC).", "pydefect, finite-size charge corrections, 6 runs: 3 s each on 4 vCPUs (AMD EPYC), summing to 18 s.", "Its runs, timed or not, include those on the perfect crystal, and the semilocal search for the defect's structures."]}}